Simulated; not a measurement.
{"formula": "Tl2SrCaBr6", "space_group": "R3", "property": "orbital make-up of the electronic states", "method": {"name": "r²SCAN+rVV10, with Löwdin's projections of the states", "program": "our DFT code", "known_error": "In our tests on 61 crystals, our DFT code and VASP agreed within 0.05 eV on a centre and 1 point on a share nine times in ten, but another choice of orbitals often changes a share by 10 to 60% of itself, and typically moves a centre by 0.1 eV, or by 0.3 for an early metal's d and 0.7 for a metal's p."}, "notes": ["Our DFT code projects the states on free atoms' orbitals, made orthogonal by Löwdin's method, and our own script averages over energy, so counts and shares are approximate.", "A shell's centre is the mean energy of the middle 80% of its filled states, over all its element's atoms, and its marks are the means around their 10% and 90% points. Its count includes its share of the bonds, so a formally empty shell has one too.", "Energies are from the valence-band top, and states are counted down to −17 eV. A shell may have gaps between its marks, so its centre is a mean and needn't be a level. Weight in a distant band can pull a mark far out, and the centre too.", "The shares of the highest filled and the lowest empty state are means over any states that are degenerate with them. Those within 0.3 eV can differ, since a flatter band nearby can outweigh that state.", "The rest of the states lies in shells that aren't named, such as most elements' outer s, or in no orbital, as between the atoms. Most metals' empty p shells aren't projected on, so their neighbours' counts and shares take in part of that weight.", "The empty d shells of Sr and Ca are projected on for the shares, and not for the counts.", "The d shells of Sr and Ca are wide enough to take in part of the neighbours' states, so their weight in the filled states can be too high.", "These states are calculated without spin–orbit coupling, which would split Br 4p and Tl 6p.", "The remaining notes are on the crystal's structure and ground state.", "Without spin–orbit coupling, the gap in r²SCAN+rVV10 of a halide of Tl or Pb is typically about 10% too narrow.", "With spin–orbit coupling a gap in r²SCAN+rVV10 is usually too narrow, so it needn't be nearer the real one than the gap without."], "structure": {"cell": {"a": 7.999, "c": 19.481}, "sites": [["Tl", "3a", 0, 0, 0], ["Tl", "3a", 0, 0, 0.4986], ["Sr", "3a", 0, 0, 0.2198], ["Ca", "3a", 0, 0, 0.7184], ["Br", "9b", 0.0719, 0.339, 0.7918], ["Br", "9b", 0.0789, 0.7193, 0.2939]], "relaxed_in": "r²SCAN+rVV10", "starting_structure": "a calculated one from the Alexandria database"}, "values": {"filled_shells": {"Tl 6s": {"electrons_per_atom": 2.0, "centre_eV": -3.12, "lower_mark_eV": -4.1, "upper_mark_eV": -0.1}, "Tl 6p": {"electrons_per_atom": 0.8, "centre_eV": null, "lower_mark_eV": null, "upper_mark_eV": -0.9}, "Br 4p": {"electrons_per_atom": 5.6, "centre_eV": -1.31, "lower_mark_eV": -2.4, "upper_mark_eV": -0.4}}, "shares_within_0.3_eV_of_the_valence_band_top_percent": {"Br 4p": 73, "Tl 6s": 23, "Sr 4d": 1, "Ca 3d": 1, "Tl 6p": 1, "the rest": 1}, "shares_within_0.3_eV_of_the_conduction_band_bottom_percent": {"Tl 6p": 74, "Br 4p": 6, "Sr 4d": 4, "Ca 3d": 3, "the rest": 12}, "shares_of_the_highest_filled_state_percent": {"Br 4p": 72, "Tl 6s": 24, "Sr 4d": 2, "Tl 6p": 1, "the rest": 1}, "shares_of_the_lowest_empty_state_percent": {"Tl 6p": 78, "Br 4p": 6, "Ca 3d": 6, "the rest": 10}}, "ground_state": {"method": "r²SCAN+rVV10", "program": "our DFT code", "energy_above_hull_meV_per_atom": 52, "magnetic_order": "none"}, "notes_on_the_results": {"notes": ["Part of Tl 6p lies far down, among the s bands, which pull its lower mark down to −13.5 eV, and can pull its centre too, which comes out at −3.33 eV, so neither is given as a value."]}, "run_times": {"this_property": ["Our DFT code, r²SCAN+rVV10 single point with density of states, 2 runs (10 atoms, 4×4×4 k-mesh, 9×9×9 k-mesh for the density of states): 20 to 26 s each on 16 vCPUs (AMD EPYC).", "Of these, the runs added for the analysis of the shells (methods run: r²SCAN+rVV10) used 6.9 vCPU-minutes.", "Of these, the runs added for the analysis of the band edges (methods run: r²SCAN+rVV10) used 5.3 vCPU-minutes.", "A calculation may also rest on runs that weren't added for it."]}}